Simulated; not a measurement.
{"material": "amorphous Ta₆₇Ti₁₃Ge₁₂Hf₈ oxide", "nominal_atomic_percent": {"Ge": 3.6, "Hf": 2.4, "O": 70.01, "Ta": 20.09, "Ti": 3.9}, "how_its_cells_were_made": "The learned potential PET-MAD-S 1.6 cooled 6 melts of about 100 atoms (starting temperature 4100 to 4500 K) at 91 to 99 K/ps, with its pressure corrected to DFT's, to 45% of their starting temperature, and then to 300 K in a few ps. VASP, in r²SCAN+rVV10 without spin, then relaxed each glass's atoms and volume at 0 K. Springs kept the hot anions from pairing. So fast a quench leaves more disorder than a real glass has, and the composition may really crystallise or unmix.", "cells": 6, "density": {"method": "The volume that VASP's r²SCAN+rVV10 gave after the learned potential's quench.", "known_error": "It was 4% from the measured density (root mean square) in 45 oxide glasses and dense films.", "g_per_cm3": 7.01}, "thermal_conductivity": {"method": "Calculated by the harmonic theory of Allen and Feldman, in r²SCAN+rVV10 without spin, by our plane-wave PAW DFT code. That relaxed each cell's atoms again at its volume, to 0.003 eV/Å, and found its force constants by perturbation theory, at 500 eV and Γ. They were interpolated to 4×4×4 wavevectors, with the long-ranged forces of the Born charges. A mode's diffusivity sums its couplings to the others by the heat flux, and we gave that sum's delta function a Gaussian's standard deviation of 1.1 to 1.2 meV, which is four spacings of the lower half of the modes. The modes have Bose–Einstein statistics, and the structure is frozen at every temperature. Anharmonicity, the long free paths of sound waves, any electrons' heat and a film's interfaces are left out.", "known_error": "It usually reads low, and it failed its check on films. For about 55 bulk oxide glasses at room temperature, it gave a median 0.8 of the measured value, and 0.65 to 1.1 for eight in ten. About a quarter of those were measured as diffusivities, which we multiplied by our own heat capacities. For 19 oxide and nitride films the median was 0.8 too, but that range was 0.5 to 1.6, and it predicted the changes between one laboratory's films no better than assuming none. In–Zn and In–Ga–Zn oxides read 0.45 to 0.75, and no oxide of Hf or Zr could be checked. Other temperatures are nearly unchecked, and the cold values can be much lower still, as Si₃N₄'s was at 100 K.", "numerical_tests": "In tests on three to fourteen oxide cells each, other k-points, a higher cutoff or HSE06 moved the value at 300 K by under 2%. Twice the atoms moved Al₂O₃'s by 2%, and SiO₂'s by −1 ± 8%. VASP's force constants, with our own sum, agreed within 3% in two cells.", "at_300_k_w_per_m_k": 0.703, "its_standard_error_over_the_cells": 0.02, "by_cell_at_300_k_w_per_m_k": {"1": 0.676, "2": 0.752, "3": 0.728, "4": 0.751, "5": 0.678, "6": 0.633}, "thermal_diffusivity_at_300_k_mm2_per_s": 0.309, "by_temperature_w_per_m_k": {"100 K": 0.359, "150 K": 0.487, "200 K": 0.581, "250 K": 0.651, "300 K": 0.703, "400 K": 0.772, "500 K": 0.813, "600 K": 0.839}}, "minimum_thermal_conductivity": {"method": "Cahill and Pohl's formula, for comparison, with the speeds of sound from Voigt's averages of VASP's r²SCAN+rVV10 elastic constants. For those a learned potential proposed how the ions follow a strain.", "known_error": "For about 75 oxides and nitrides, the value at 300 K was a median 1.0 times the measured one, and 0.7 to 1.6 for eight in ten. Such cells' Young's moduli average about a fifth under the measured ones, so the speeds are probably a tenth low.", "longitudinal_and_transverse_speeds_km_per_s": [4.21, 2.32], "at_300_k_w_per_m_k": 0.81, "at_high_temperature_w_per_m_k": 0.88}, "thermodynamics": {"method": "Our harmonic sums over the same r²SCAN+rVV10 modes of our DFT code, at constant volume.", "known_error": "They weren't checked against measurements. They leave out anharmonicity, expansion, the glass transition and the configurational entropy.", "heat_capacity_j_per_g_k": {"100 K": 0.137, "150 K": 0.203, "200 K": 0.255, "250 K": 0.295, "300 K": 0.325, "400 K": 0.365, "500 K": 0.389, "600 K": 0.404}, "vibrational_entropy_at_300_k_j_per_k_and_mole_of_atoms": 19.7, "zero_point_energy_mev_per_atom": 73.0}, "vibrations": {"method": "Our sums over the same harmonic r²SCAN+rVV10 modes and Allen–Feldman diffusivities of our DFT code, with the cells pooled. A participation ratio is 1 where all atoms share a mode's energy equally.", "known_error": "They weren't checked against measurements. In four cells of various glasses, VASP's wavenumbers agreed within about 5 cm⁻¹ (root mean square). So small a cell describes the lowest band poorly, and overstates a localised mode's participation ratio.", "columns": ["per cent of the modes", "their mean diffusivity in mm²/s", "per cent of the conductivity at 300 K", "their mean participation ratio at Γ", "per cent of the infrared intensity at Γ, by the Born charges of every cell"], "by_wavenumber_per_cm": {"0 to 100": [10.1, 0.51, 22.7, 0.24, 0.7], "100 to 200": [17.2, 0.337, 24.6, 0.36, 4.3], "200 to 300": [16.4, 0.285, 18.5, 0.39, 11.6], "300 to 400": [13.6, 0.275, 13.2, 0.36, 13.8], "400 to 500": [11.9, 0.208, 7.6, 0.28, 12.7], "500 to 600": [8.4, 0.203, 4.4, 0.21, 17.1], "600 to 700": [8.1, 0.223, 3.7, 0.19, 19.8], "700 to 800": [5.2, 0.27, 2.4, 0.2, 12.4], "800 to 900": [4.7, 0.335, 2.1, 0.21, 4.6], "900 to 1000": [3.8, 0.193, 0.7, 0.14, 2.6], "1000 to 1100": [0.5, 0.031, 0.0, 0.06, 0.3]}}, "dielectric_response": {"method": "Perturbation theory in r²SCAN+rVV10 by our DFT code, on a shifted 2×2×2 mesh, with the ions' part from the harmonic modes at Γ. One soft mode can dominate that part in a cell, so these are medians over every cell.", "known_error": "These weren't themselves checked against measurements. In 356 oxide cells both constants were a median 2% above those of a method in VASP, whose static constant erred by about 25% against measured oxides. That one was 1.6 to 1.8 times too high for five of nine films with much La or Zr, and only 0.4 to 0.6 of the four highest measured constants, those of Nb₂O₅, SrTa₂O₆, LaLuO₃ and a bismuth borate.", "electronic_dielectric_constant": 4.3, "static_dielectric_constant": 18.3, "mean_born_charges_e": {"Ge": 4.11, "Hf": 5.27, "O": -2.43, "Ta": 6.12, "Ti": 4.94}}, "run_times": ["r²SCAN+rVV10 relaxation, perturbation theory with a field and Allen–Feldman sums in our DFT code, 6 runs (100 atoms): 583 to 716 s each on 16 vCPUs (AMD EPYC)."]}